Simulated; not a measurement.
{"formula": "LaPdSb", "space_group": "P6_3/mmc", "property": "optical response and colour of a metal", "method": {"name": "r²SCAN+rVV10", "program": "dft", "known_error": "In our tests on 21 metals, its reflectance near 633 nm missed the measured one by 4 percentage points in the median, but by 19 to 28 in copper, TiN and AuAl₂, and in an earlier test by 38 in VN."}, "notes": ["The spectrum is that of independent particles, without local fields or spin–orbit coupling. The free electrons' damping isn't calculated, but taken as 0.1 eV. The transitions between bands are smeared by 0.1 eV, and their lifetimes, which would smooth peaks and dips, are left out.", "A reflectance is a flat surface's at normal incidence, and the colour is that of its mirror reflection in daylight. They and ε are means over polarisations. The film is free-standing and has that mean ε, and the sunlight is AM1.5G. The sphere is far smaller than the wavelength, and a value for a range is a mean over photon energy. The dip is the lowest clear local minimum from 390 to 750 nm, and its place is only rough.", "r²SCAN+rVV10 misplaces the f levels of La, so the transitions from or to them are unreliable.", "The remaining notes are on the crystal's structure and ground state.", "A crystal with this formula and space group has been made, but this one began from another, predicted structure, and needn't have the same arrangement of atoms."], "caution": "Some of these results are doubtful; see the notes after them.", "values": {"unscreened_plasma_energy_of_free_electrons_eV": null, "polarisation_of_plasmon_and_onset": "none, as they are those of the mean ε", "lowest_plasmon_eV": null, "interband_onset_eV": null, "reflectance_percent": {"450 nm": 43, "550 nm": 41, "633 nm": 54, "650 nm": 55}, "permittivity_at_633_nm": {"ε1": 0.66, "ε2": 20}, "dip_in_reflectance": {"wavelength_nm": 530, "reflectance_percent": 40}, "interband_ε2": {"0.5 eV": 1.2, "0.75 eV": 1.2, "1 eV": 5.5, "1.25 eV": 20, "1.5 eV": 24, "2 eV": 18, "3 eV": 13, "5 eV": 8.3}, "colour_CIELAB": {"L*": 72, "a*": 8, "b*": 1, "C*": 8}, "sunlight_absorbed_by_an_opaque_piece_percent": 52, "daylight_through_a_10_nm_film_percent": 31, "width_of_hyperbolic_range_eV": 0.0, "absorption_of_a_small_sphere_in_water_um2_per_um3": {"400 to 700 nm": 14, "700 to 1350 nm": 2.6}, "mean_interband_ε2_from_800_to_2500_nm": 11}, "structure": {"cell": {"a": 4.602, "c": 16.491}, "sites": [["La", "2a", 0, 0, 0], ["La", "2b", 0, 0, 0.25], ["Pd", "4f", "1/3", "2/3", 0.1316], ["Sb", "4f", "1/3", "2/3", 0.6208]], "relaxed_in": "r²SCAN+rVV10", "starting_structure": "a calculated one from the Alexandria database"}, "ground_state": {"method": "r²SCAN+rVV10", "program": "dft", "energy_above_hull_meV_per_atom": 6, "magnetic_order": "none"}, "notes_on_the_results": {"notes": ["In this method it is a semimetal, whose few free carriers depend on how the Fermi level is smeared. Their plasma energy comes out about 1.5 eV (1.6 across c and 1.2 along c), which is too rough to count as a value, and the plasmon gets none either.", "Up to 8 eV, the mean ε₂ of the transitions between bands has a local peak of 27 at 1.7 eV. It is already over 1 at 0.3 eV, the lowest energy that is looked at, so no onset is given.", "At 633 nm, by axis, ε is 2.5 + 22i across c and −3.0 + 16i along c.", "The absorption of a small sphere of it in water has no strong, clear peak between 0.5 and 5 eV, but rises to 53 μm² per μm³ by 5 eV. The sphere's plasmon needs ε₁ near −3.5 and a small ε₂.", "From 6.04 eV to 6.67 eV, ε₁ is negative for one polarisation and positive for another, and that is the widest of several such stretches. But to count as hyperbolic it has to be larger in size than ε₂ in both, and no such range is 0.05 eV wide. Within that stretch it comes nearest at 6.32 eV, where ε is −3.2 + 7.0i across c and 0.58 + 5.2i along c.", "The remaining notes are on the crystal's structure and ground state.", "The crystal lies 6 meV per atom above another structure of this formula, one from the Materials Project in space group P6_3/mmc too but with its atoms arranged differently."]}, "run_times": {"this_property": ["r²SCAN+rVV10 single point with independent-particle optics (12 atoms, 300 k-points, 241 bands, k·p interpolation between the k-points): 6.8 min on 4 vCPUs (Intel Xeon)."]}}